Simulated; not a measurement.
{"formula": "NiCu4Au3", "space_group": "I4/mmm", "property": "Bader charges", "method": {"name": "r²SCAN, with Bader's analysis of the density", "program": "our DFT code", "known_error": "In our tests on over 100 crystals, our DFT code's and VASP's mean charges of an element differed by 0.01 e in the median, and by about 0.3 e at most, in perchlorates, where our DFT code's match a calculation with all the electrons."}, "notes": ["Sites are numbered by element in the order of the structure's list, and are given only where an element's atoms differ by 0.05 e or more.", "A Bader charge is not an oxidation state: in a salt it's usually smaller, and in an alloy it also counts how the atoms share the space.", "Our own script averages the atoms' charges, and gives any maximum of the density on a bond between two like atoms of a non-metal or metalloid to those atoms.", "Electrons between the atoms, as in an electride, count as an atom's unless the density has a maximum there.", "The values leave out spin–orbit coupling."], "values": {"mean_charges_e": {"Ni": 0.1, "Cu": 0.28, "Au": -0.4}, "charges_of_unlike_sites_e": {"Au1": -0.58, "Au2": -0.32}, "mean_basin_volumes_Å3": {"Ni": 11.8, "Cu": 11.1, "Au": 17.7}}, "structure": {"cell": {"a": 3.888, "c": 14.442}, "sites": [["Ni", "2a", 0, 0, 0], ["Cu", "8g", 0, 0.5, 0.1188], ["Au", "2b", 0, 0, 0.5], ["Au", "4e", 0, 0, 0.2484]], "relaxed_in": "r²SCAN", "starting_structure": "a calculated one from the Alexandria database"}, "ground_state": {"method": "r²SCAN", "program": "our DFT code", "energy_above_hull_meV_per_atom": 39, "magnetic_order": "none"}, "run_times": {"this_property": ["Our DFT code, r²SCAN single point with Bader charges (8 atoms, 800 k-points): 34 s on 4 vCPUs (AMD EPYC)."]}}